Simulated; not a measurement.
{"formula": "Tl2Hg3Te4", "space_group": "C2/c", "property": "orbital make-up of the electronic states", "method": {"name": "r²SCAN+rVV10, with Löwdin's projections of the states", "program": "our DFT code", "known_error": "In our tests on 61 crystals, our DFT code and VASP agreed within 0.05 eV on a centre and 1 point on a share nine times in ten, but another choice of orbitals often changes a share by 10 to 60% of itself, and typically moves a centre by 0.1 eV, or by 0.3 for an early metal's d and 0.7 for a metal's p."}, "notes": ["Our DFT code projects the states on free atoms' orbitals, made orthogonal by Löwdin's method, and our own script averages over energy, so counts and shares are approximate.", "A shell's centre is the mean energy of the middle 80% of its filled states, over all its element's atoms, and its marks are the means around their 10% and 90% points. Its count includes its share of the bonds, so a formally empty shell has one too.", "Energies are from the valence-band top, and states are counted down to −17 eV. A shell may have gaps between its marks, so its centre is a mean and needn't be a level. Weight in a distant band can pull a mark far out, and the centre too.", "The shares of the highest filled and the lowest empty state are means over any states that are degenerate with them. Those within 0.3 eV can differ, since a flatter band nearby can outweigh that state.", "The rest of the states lies in shells that aren't named, such as most elements' outer s, or in no orbital, as between the atoms. At the lowest empty state it is so large that the named shells are a poor description. Most metals' empty p shells aren't projected on, so their neighbours' counts and shares take in part of that weight.", "These states are calculated without spin–orbit coupling, which would split Hg 5d, Te 5p and Tl 6p.", "The remaining notes are on the crystal's structure and ground state.", "Without spin–orbit coupling, a narrow gap in r²SCAN+rVV10 of a compound of Sb, Te, Hg or Tl can be too wide as well as too narrow.", "With spin–orbit coupling a gap in r²SCAN+rVV10 is usually too narrow, so it needn't be nearer the real one than the gap without."], "caution": "The crystal's structure or ground state is in some doubt; see the notes after the results.", "values": {"filled_shells": {"Tl 6s": {"electrons_per_atom": 1.9, "centre_eV": -4.94, "lower_mark_eV": -6.7, "upper_mark_eV": -1.3}, "Tl 6p": {"electrons_per_atom": 1.2, "centre_eV": null, "lower_mark_eV": null, "upper_mark_eV": -0.8}, "Hg 5d": {"electrons_per_atom": 9.9, "centre_eV": -6.92, "lower_mark_eV": -7.3, "upper_mark_eV": -6.4}, "Te 5s": {"electrons_per_atom": 1.9, "centre_eV": -10.85, "lower_mark_eV": -11.7, "upper_mark_eV": -6.5}, "Te 5p": {"electrons_per_atom": 4.6, "centre_eV": -2.06, "lower_mark_eV": -5.7, "upper_mark_eV": -0.6}}, "shares_within_0.3_eV_of_the_valence_band_top_percent": {"Te 5p": 82, "Tl 6p": 5, "Tl 6s": 5, "Hg 5d": 4, "the rest": 3}, "shares_within_0.3_eV_of_the_conduction_band_bottom_percent": {"Te 5p": 37, "Tl 6p": 16, "Te 5s": 5, "Hg 5d": 2, "Tl 6s": 1, "the rest": 39}, "shares_of_the_highest_filled_state_percent": {"Te 5p": 90, "Hg 5d": 5, "Tl 6s": 1, "Tl 6p": 1, "the rest": 3}, "shares_of_the_lowest_empty_state_percent": {"Te 5p": 35, "Te 5s": 12, "Tl 6p": 4, "Hg 5d": 3, "Tl 6s": 1, "the rest": 44}}, "structure": {"cell": {"a": 12.718, "b": 7.432, "c": 13.809, "beta": 117.38}, "sites": [["Tl", "8f", 0.1561, 0.0887, 0.0424], ["Hg", "4e", 0, 0.1399, 0.25], ["Hg", "8f", 0.0571, 0.3749, 0.6521], ["Te", "8f", 0.1064, 0.3658, 0.4368], ["Te", "8f", 0.1872, 0.0964, 0.7698]], "relaxed_in": "r²SCAN+rVV10", "starting_structure": "a measured one from the Crystallography Open Database"}, "ground_state": {"method": "r²SCAN+rVV10", "program": "our DFT code", "energy_above_hull_meV_per_atom": 0, "magnetic_order": "none"}, "notes_on_the_results": {"notes": ["Part of Tl 6p lies far down, among the s bands, which pull its lower mark down to −11.2 eV, and can pull its centre too, which comes out at −3.68 eV, so neither is given as a value.", "The remaining notes are on the crystal's structure and ground state.", "The ground state's band edges weren't searched for again with spin–orbit coupling, so its gap with that may be too wide."]}, "run_times": {"this_property": ["Our DFT code, r²SCAN+rVV10 single point with density of states (18 atoms, 5×5×5 k-mesh, 9×9×9 k-mesh for the density of states): 2.3 min on 16 vCPUs (AMD EPYC)."]}}